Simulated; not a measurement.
{"material": "amorphous SiO₂/largely crystalline HfO₂ with an oxide layer of 50% Be and 50% Ra", "family": "dipole layers between amorphous silica and largely crystalline hafnia", "design": {"dopant": "Ra", "codopant": "Be", "share": 50}, "added_cations_1e14_per_cm2": {"Be": 3.63, "Ra": 3.63}, "method": "Learned potentials made this structure. NEP89 quenched the two films, and PET-MAD relaxed them, and then, with every mass set to 25 u, melted the middle of the stack at 5000 K, held it at 3200 K for 4.5 ps, cooled it to 1400 K in 9 ps and then to 100 K, and relaxed it. r²SCAN at 500 eV (PAW, Γ point, dipole correction) then relaxed it for up to 12 steps, towards 0.12 eV/Å. Atoms tagged 0 stayed where the potentials put them, and those tagged 2 moved as one body. The undoped stacks' and crystalline oxides' values were calculated beforehand in the DFT code, with the same PAW files. A threshold shift is the vacuum step of a blank, which is the same stack with a layer of HfO₂, less this stack's.", "check_against_measurements": "This method missed its check: for six elements, differences between mean shifts were 0.32 V off, where 0.25 was allowed and predicting no change gives 0.44. That supports a large change's direction, and not its size. The other quantities are unchecked. No measured shift was compared for Be. No measured shift was compared for Ra.", "limits": "There is no silicon channel, gate metal or fixed charge, and the layer was put at the interface by hand. The potentials have no explicit long-range electrostatics. PET-MAD's energies favour large dipoles more than r²SCAN's do, so it probably exaggerates differences between layers. The slab's free faces can set its gap. The melt's height is fixed by an assumed volume for each oxide, which the added thickness mostly repeats.", "note": "This is one small glass. Its step scatters from glass to glass by 0.6 to 1.2 V, depending on the layer, so only the mean of many is a prediction. A state's shares are as the DFT code divides it among the atoms, and another division would give other shares.", "zero_of_the_shifts": "The blank only adds HfO₂ to HfO₂, which should shift nothing, yet its vacuum step lies 0.26 ± 0.05 V from that of the stack with no layer, for an unknown cause. So the zero of these shifts is unsure by about that much, and those from the blank were mostly more negative than the measured ones.", "threshold_shift_of_all_cells_V": {"mean": -0.628, "standard_error": 0.077, "cells": 128, "mean_from_the_stack_with_no_layer": -0.363}, "r2SCAN": {"vacuum_step_hafnia_less_silica_eV": -0.76, "slab_gap_eV": 3.993, "highest_filled_state_shares": {"Si": 0.0, "O": 0.94, "Hf": 0.02, "Be": 0.02, "Ra": 0.03}, "lowest_empty_state_shares": {"Si": 0.07, "O": 0.64, "Hf": 0.1, "Be": 0.02, "Ra": 0.17}, "threshold_shift_V": -1.261, "largest_force_left_eV_per_angstrom": 0.094, "dopants": {"Be": {"effective_coordination_number": 2.74, "oxygen_bond_angstrom": 1.529, "share_of_its_oxygens_on_Si": 0.18, "share_of_its_oxygens_on_Hf": 0.82}, "Ra": {"effective_coordination_number": 5.36, "oxygen_bond_angstrom": 2.756, "share_of_its_oxygens_on_Si": 0.17, "share_of_its_oxygens_on_Hf": 0.89}}, "Si_O_Si_bridges": 46, "oxygens_on_one_Si": 4, "O_O_bonds": 0}, "structure_from_the_learned_potentials": {"cell_angstrom": [10.5, 10.5, 29.0], "elements": "Si O O Si O O Si O O O O O O O O O O O Si Si O Si O O O O Si Si O O Si O O Si Si O Si O Si Si O O O O Si Si O O O O O O O Si Si O O O Si Si Si O O Si O O O Si O O O Si O Hf Hf O Hf O O O Hf O O Hf O O O O O O Hf Hf Hf O O O O Hf O Hf Hf O O Hf Hf O O Hf O Hf Hf O Hf O Hf O Hf O O O O O Hf O O Hf O O O Hf O O O O O O O O O O O Hf O Hf O Be Be Be O Ra O O O O O Be O Ra Ra Ra", "tags": "1101100101110010011011110110010001000101000001111001001000110110100010101112221221122122211212112222111212211222211211112211221211212112212211121111111111111111", "positions_angstrom": [[4.303, 9.925, 11.639], [3.496, 6.825, 9.823], [6.627, 9.704, 5.533], [9.846, 0.927, 11.414], [7.548, 6.384, 12.256], [6.718, 4.893, 7.727], [4.509, 2.993, 8.44], [5.922, 2.853, 9.195], [7.6, 8.615, 7.825], [10.095, 1.07, 13.022], [5.072, 5.969, 11.638], [6.931, 9.515, 10.084], [5.556, 5.339, 5.39], [1.045, 4.351, 6.051], [8.184, 0.814, 11.373], [8.348, 3.036, 8.39], [1.243, 9.675, 5.664], [7.224, 4.596, 10.441], [0.874, 6.303, 11.29], [0.204, 8.68, 6.44], [3.923, 8.38, 12.06], [7.308, 9.967, 11.568], [3.368, 0.638, 12.214], [0.982, 7.602, 10.298], [4.457, 6.346, 7.509], [8.221, 8.878, 12.364], [3.734, 6.881, 11.413], [7.862, 9.688, 6.61], [9.864, 2.401, 6.353], [0.724, 4.829, 10.563], [4.021, 10.445, 8.55], [7.293, 3.114, 5.942], [2.915, 6.08, 5.417], [0.994, 3.249, 10.056], [3.371, 5.82, 8.572], [4.822, 3.277, 6.861], [7.117, 3.914, 8.971], [10.446, 10.117, 10.55], [1.555, 5.878, 6.306], [6.593, 5.98, 11.041], [3.652, 4.265, 8.99], [3.831, 10.454, 5.429], [1.917, 5.953, 7.887], [3.85, 1.557, 8.639], [6.113, 4.17, 6.388], [3.434, 2.304, 11.948], [6.623, 6.991, 9.781], [10.176, 6.732, 12.342], [5.825, 10.175, 12.241], [1.891, 1.73, 6.282], [5.171, 9.845, 7.568], [2.383, 2.691, 10.742], [8.015, 0.734, 7.098], [0.844, 2.901, 6.787], [8.705, 7.348, 12.841], [9.223, 9.119, 5.932], [2.683, 10.059, 7.714], [0.941, 3.118, 8.4], [10.487, 8.724, 9.647], [7.542, 8.234, 9.341], [2.395, 0.167, 6.227], [2.361, 6.234, 12.072], [9.641, 0.534, 15.942], [8.362, 2.306, 6.919], [4.169, 9.89, 10.037], [4.749, 7.971, 5.51], [0.517, 7.113, 6.049], [4.431, 6.442, 5.895], [9.056, 7.96, 9.826], [0.293, 8.938, 8.047], [10.324, 2.279, 10.649], [5.069, 9.499, 5.969], [2.948, 9.507, 18.876], [6.668, 1.92, 19.442], [9.221, 0.065, 17.863], [3.735, 9.075, 21.791], [4.852, 7.326, 22.08], [6.218, 0.323, 23.552], [2.897, 1.562, 18.846], [3.734, 5.58, 21.791], [4.85, 0.325, 22.077], [8.859, 3.271, 15.74], [9.641, 5.712, 18.055], [7.516, 9.069, 23.18], [3.735, 2.077, 21.789], [10.207, 7.315, 19.92], [8.986, 5.572, 21.791], [6.262, 2.069, 21.593], [8.66, 0.319, 23.602], [7.415, 2.762, 13.232], [8.636, 1.593, 14.493], [2.267, 9.073, 23.184], [0.984, 5.52, 19.315], [3.411, 3.827, 23.603], [5.43, 2.152, 17.941], [1.687, 5.445, 17.466], [8.66, 3.818, 23.601], [4.85, 3.828, 22.077], [8.665, 7.321, 23.608], [7.512, 2.068, 23.178], [3.871, 3.344, 18.465], [7.563, 7.059, 19.319], [5.17, 3.766, 20.011], [2.265, 2.075, 23.179], [3.834, 7.71, 18.308], [0.969, 3.826, 23.553], [8.987, 9.069, 21.791], [1.107, 8.935, 19.483], [2.287, 3.931, 19.626], [10.104, 7.321, 22.083], [10.1, 3.82, 22.078], [1.016, 9.064, 21.6], [7.515, 5.57, 23.18], [0.097, 0.35, 19.772], [6.653, 8.985, 19.35], [3.416, 7.328, 23.61], [1.078, 2.225, 19.515], [5.362, 8.916, 17.837], [4.65, 5.531, 17.991], [5.113, 0.328, 19.911], [6.263, 9.067, 21.596], [6.223, 7.321, 23.554], [3.232, 5.476, 16.1], [10.216, 3.81, 19.887], [6.219, 3.824, 23.552], [2.264, 5.576, 23.183], [4.347, 5.143, 14.461], [1.012, 2.069, 21.595], [8.253, 1.906, 18.108], [9.133, 3.672, 17.717], [6.263, 5.571, 21.595], [3.434, 3.441, 16.536], [1.013, 5.569, 21.598], [0.324, 2.511, 17.702], [0.245, 9.147, 17.75], [3.411, 0.327, 23.602], [8.984, 2.068, 21.788], [7.028, 0.673, 14.95], [0.973, 7.32, 23.558], [0.969, 0.325, 23.553], [7.712, 0.151, 19.666], [6.159, 5.547, 19.477], [5.102, 7.363, 19.946], [10.101, 0.32, 22.078], [1.835, 5.064, 14.719], [9.029, 6.77, 19.025], [6.418, 2.672, 12.183], [3.774, 0.296, 19.117], [2.212, 7.172, 19.467], [5.867, 3.131, 15.374], [8.641, 7.412, 14.425], [7.412, 4.152, 18.774], [2.929, 3.131, 13.243], [5.007, 2.612, 11.754], [7.949, 9.107, 17.624], [3.028, 4.627, 13.762], [3.335, 7.468, 16.395], [6.42, 8.75, 15.385], [1.39, 2.233, 15.3], [0.255, 7.217, 15.837]]}, "structure_after_r2SCAN": {"cell_angstrom": [10.5, 10.5, 29.0], "elements": "Si O O Si O O Si O O O O O O O O O O O Si Si O Si O O O O Si Si O O Si O O Si Si O Si O Si Si O O O O Si Si O O O O O O O Si Si O O O Si Si Si O O Si O O O Si O O O Si O Hf Hf O Hf O O O Hf O O Hf O O O O O O Hf Hf Hf O O O O Hf O Hf Hf O O Hf Hf O O Hf O Hf Hf O Hf O Hf O Hf O O O O O Hf O O Hf O O O Hf O O O O O O O O O O O Hf O Hf O Be Be Be O Ra O O O O O Be O Ra Ra Ra", "tags": "1101100101110010011011110110010001000101000001111001001000110110100010101112221221122122211212112222111212211222211211112211221211212112212211121111111111111111", "positions_angstrom": [[4.296, 9.848, 11.616], [3.482, 6.823, 9.814], [6.627, 9.704, 5.533], [9.846, 0.855, 11.405], [7.492, 6.362, 12.234], [6.718, 4.893, 7.727], [4.509, 2.993, 8.44], [5.928, 2.849, 9.175], [7.6, 8.615, 7.825], [10.145, 0.966, 12.991], [5.034, 5.907, 11.603], [6.948, 9.482, 10.09], [5.556, 5.339, 5.39], [1.045, 4.351, 6.051], [8.19, 0.745, 11.392], [8.348, 3.036, 8.39], [1.243, 9.675, 5.664], [7.23, 4.602, 10.419], [0.832, 6.243, 11.277], [0.204, 8.68, 6.44], [3.884, 8.32, 12.04], [7.307, 9.908, 11.588], [3.325, 0.53, 12.172], [0.953, 7.532, 10.268], [4.457, 6.346, 7.509], [8.221, 8.818, 12.375], [3.692, 6.82, 11.41], [7.862, 9.688, 6.61], [9.864, 2.401, 6.353], [0.688, 4.763, 10.56], [4.021, 10.445, 8.55], [7.293, 3.114, 5.942], [2.915, 6.08, 5.417], [0.973, 3.191, 10.056], [3.371, 5.82, 8.572], [4.822, 3.277, 6.861], [7.117, 3.914, 8.971], [10.434, 10.047, 10.532], [1.555, 5.878, 6.306], [6.554, 5.958, 11.02], [3.652, 4.265, 8.99], [3.831, 10.454, 5.429], [1.917, 5.953, 7.887], [3.85, 1.557, 8.639], [6.113, 4.17, 6.388], [3.402, 2.192, 11.905], [6.578, 6.974, 9.758], [10.128, 6.673, 12.31], [5.808, 10.09, 12.232], [1.891, 1.73, 6.282], [5.171, 9.845, 7.568], [2.368, 2.611, 10.69], [8.015, 0.734, 7.098], [0.844, 2.901, 6.787], [8.67, 7.279, 12.848], [9.223, 9.119, 5.932], [2.683, 10.059, 7.714], [0.941, 3.118, 8.4], [10.468, 8.665, 9.637], [7.524, 8.202, 9.335], [2.395, 0.167, 6.227], [2.316, 6.184, 12.04], [9.579, 0.248, 15.86], [8.362, 2.306, 6.919], [4.183, 9.842, 10.009], [4.749, 7.971, 5.51], [0.517, 7.113, 6.049], [4.431, 6.442, 5.895], [9.04, 7.893, 9.788], [0.293, 8.938, 8.047], [10.305, 2.203, 10.613], [5.069, 9.499, 5.969], [2.952, 9.177, 18.874], [6.675, 1.602, 19.382], [9.246, -0.245, 17.777], [3.771, 8.718, 21.75], [4.889, 6.97, 22.039], [6.254, -0.033, 23.511], [2.929, 1.214, 18.784], [3.77, 5.223, 21.75], [4.886, -0.031, 22.036], [8.918, 3.046, 15.749], [9.649, 5.362, 18.054], [7.552, 8.712, 23.14], [3.771, 1.721, 21.748], [10.213, 6.974, 19.892], [9.022, 5.216, 21.751], [6.298, 1.713, 21.553], [8.696, -0.037, 23.562], [7.405, 2.688, 13.208], [8.619, 1.429, 14.466], [2.304, 8.717, 23.144], [1.006, 5.176, 19.272], [3.447, 3.471, 23.563], [5.444, 1.812, 17.877], [1.676, 5.081, 17.448], [8.696, 3.461, 23.56], [4.886, 3.472, 22.036], [8.701, 6.965, 23.568], [7.549, 1.712, 23.137], [3.889, 2.998, 18.398], [7.577, 6.718, 19.26], [5.184, 3.421, 19.966], [2.301, 1.719, 23.139], [3.853, 7.392, 18.287], [1.005, 3.469, 23.512], [9.023, 8.712, 21.75], [1.106, 8.597, 19.438], [2.308, 3.576, 19.574], [10.14, 6.964, 22.042], [10.136, 3.464, 22.037], [1.052, 8.708, 21.559], [7.551, 5.213, 23.14], [0.122, -0.003, 19.768], [6.688, 8.663, 19.295], [3.453, 6.971, 23.57], [1.126, 1.858, 19.474], [5.359, 8.613, 17.822], [4.71, 5.208, 17.928], [5.124, -0.009, 19.873], [6.3, 8.711, 21.555], [6.259, 6.965, 23.513], [3.193, 5.186, 16.064], [10.246, 3.435, 19.847], [6.255, 3.467, 23.511], [2.301, 5.22, 23.142], [4.293, 4.93, 14.396], [1.048, 1.713, 21.555], [8.246, 1.576, 18.058], [9.193, 3.315, 17.734], [6.299, 5.214, 21.554], [3.463, 3.163, 16.483], [1.049, 5.213, 21.557], [0.329, 2.07, 17.684], [0.25, 8.82, 17.711], [3.447, -0.03, 23.561], [9.021, 1.712, 21.747], [6.974, 0.6, 14.878], [1.01, 6.964, 23.518], [1.005, -0.031, 23.512], [7.721, -0.167, 19.637], [6.171, 5.207, 19.428], [5.122, 7.011, 19.917], [10.137, -0.037, 22.037], [1.787, 4.815, 14.696], [9.043, 6.419, 19.003], [6.336, 2.58, 12.242], [3.802, -0.048, 19.06], [2.216, 6.835, 19.411], [6.008, 3.158, 15.468], [8.586, 7.274, 14.419], [7.437, 3.809, 18.754], [2.861, 2.95, 13.201], [4.969, 2.5, 11.683], [7.954, 8.813, 17.579], [2.973, 4.396, 13.762], [3.288, 7.177, 16.401], [6.406, 8.66, 15.366], [1.426, 1.893, 15.248], [0.202, 6.87, 15.817]]}, "run_times": ["melt and quench of 2 cells with the learned potential PET-MAD, 64 runs (160 atoms): 2,158 to 6,108 s each on 4 vCPUs (AMD EPYC, Intel Xeon).", "r²SCAN relaxation, 128 runs (160 atoms): 242 to 1,417 s each on 16 vCPUs (AMD EPYC, Intel Xeon).", "HSE06 single point, 4 runs (160 atoms): 644 to 973 s each on 16 vCPUs (AMD EPYC, Intel Xeon)."]}